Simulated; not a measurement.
{"material": "P6₃/mmc VP(10-10) on Fm-3m VN(100)", "family": "joints between two conductors", "design": {"substrate": "VN", "film": "VP", "fit": 1}, "method": "One abrupt interface between two stoichiometric slabs in vacuum, at 0 K, with the film strained to the substrate. Indices are on the axes of each space group's standard setting. Each crystal was relaxed beforehand in r²SCAN+rVV10 in VASP. The learned potential PET-MAD ranked its faces and endings, and with D3 chose the arrangement, and but for magnetic metals and some other magnets set the film's thinning and inner displacements and each slab's far face, which DFT holds as they are. r²SCAN+rVV10 in our DFT code (PAW, 480 eV, dipole correction) relaxed up to 6 Å on each side of the interface, and the same atoms of each slab alone, for up to three pairs of endings. The values are those of the pair with the highest work of separation less the cost of its two cuts, which is the potential's less what the bare slabs gain in DFT.", "check_against_measurements": {"summary": "The works were compared with published values for 30 pairs. The 6 pairs of solid elements, whose values rest on estimated surface energies, were 0.27 J/m² off (root mean square), but the 24 of a metal on a carbide, nitride or boride, mostly measured as liquid drops and then raised by 28% (the median by which the solid metals' calculated surface energies exceed their liquids' measured surface tensions), were 1.3 J/m² too high on average, and their differences hardly beat predicting none (1.15 against 1.26 J/m²). The work functions of 41 faces, nearly all of elements, were 0.31 eV off, and 0.11 eV too low on average. Works between other compounds, and the distance, are unchecked. About a fifth of the library was added after this comparison: most of its magnets, ordered alloys and semimetals, every crystal of over 24 atoms, and those with Pr, Nd or a noble gas.", "properties": {"work of separation": {"bar": "missed, with an error in a change of 1.18 J/m², against a bar of 0.45 and 1.44 for predicting no change", "least_change_taken_as_resolved": "1.45 J/m²"}, "contact potential": {"bar": "missed, with an error in a change of 0.41 eV, against a bar of 0.30 and 0.82 for predicting no change", "least_change_taken_as_resolved": "0.45 eV"}}}, "warnings": ["VN is taken to have no magnetic order, and so has no spin here, whether or not r²SCAN would give it a moment.", "Nothing tests how far the two crystals would react in time, or whether this interface could be grown. Other faces, endings or oxygen contents can give very different values."], "substrate": {"formula": "VN", "space_group": "Fm-3m", "lattice_lengths_A": [4.099, 4.099, 4.099], "face": "(100)", "cells_in_the_ending": 1, "outer_planes_before_relaxing": "VN, VN at 2.0 Å", "on_the_relaxed_bare_face": "each element's outermost atom lies at a depth of 0.0 Å for N and 0.3 Å for V", "bare_work_function_eV": 3.74}, "film": {"formula": "VP", "space_group": "P6_3/mmc", "lattice_lengths_A": [3.137, 3.137, 6.195], "face": "(10-10)", "cells_in_the_ending": 1, "outer_planes_before_relaxing": "P, V₂ at 0.9 Å, P at 1.8 Å, P at 2.7 Å", "on_the_relaxed_bare_face": "each element's outermost atom lies at a depth of 0.0 Å for P and 0.9 Å for V", "note": "The lattice lengths are the unstrained crystal's, and the bare levels the strained film's.", "bare_work_function_eV": 4.82}, "fit": "2 cells of VP(10-10) on 5 of VN(100), with [1-210] along [01-3], in 42.0 Å² and 100 atoms; the film is strained by +4.6% and +3.3% in the plane and −3.9% along its normal", "values": {"work_of_separation_J_per_m2": 1.74, "shortest_distance_across_A": 1.69, "contact_potential_eV": 1.08}, "standard_errors": {}, "definitions": {"work_of_separation_J_per_m2": "The energy to part the interface into two relaxed slabs, with the film still strained.", "shortest_distance_across_A": "The shortest distance between an atom of the substrate and one of the film.", "contact_potential_eV": "The film's work function less the substrate's, on the bare faces that join."}, "search": ["the learned potential PET-MAD, with D3's dispersion, relaxed 32 placings, and has a work of separation of 1.79 J/m² for this one", "VN ends, before relaxing and in one cell of its face, in VN, VN at 2.0 Å", "VP ends, before relaxing and in one cell of its face, in P, V₂ at 0.9 Å, P at 1.8 Å, P at 2.7 Å"], "other_endings": [], "bonding": "shortest distance across 1.69 Å (P–N, the film's atom first); contacts within 1.17 times their covalent radii and 0.7 Å of both atoms' shortest: P–N 2.4 per nm² at 1.69 Å, V–N 7.1 per nm² at 2.14–2.22 Å, P–V 7.1 per nm² at 2.41–2.57 Å, V–V 14.3 per nm² at 2.63–3.02 Å", "structure": {"cell_A": [[2.899, 5.797, 0.0], [-5.797, 2.899, 0.0], [0.0, 0.0, 38.4]], "symbols": "V N V N V N V N V N V N V N V N V N V N V N V N V N V N V N V N V N V N V N V N V N V N V N V N V N V N V N V N V N V N P V V P P V V P P V V P P V V P P V V P P V V P P V V P P V V P P V V P P V V P", "substrate_atoms": 60, "positions_from_the_learned_potential_A": [[-1.45, 4.35, 7.51], [-2.89, 5.8, 7.26], [-2.9, 2.9, 9.31], [-1.45, 4.35, 9.42], [-1.45, 4.35, 11.45], [-2.9, 2.9, 11.45], [-2.65, 2.86, 13.4], [-1.27, 4.29, 13.55], [-1.32, 4.31, 15.68], [-2.77, 2.9, 15.5], [-2.72, 3.01, 18.16], [-1.23, 4.28, 17.85], [-1.45, 7.25, 7.51], [-5.79, 2.9, 7.26], [-2.9, 5.79, 9.31], [-1.45, 7.24, 9.42], [-1.45, 7.25, 11.45], [-2.9, 5.8, 11.45], [-2.57, 5.8, 13.39], [-1.3, 7.3, 13.53], [-1.35, 7.28, 15.67], [-2.77, 5.8, 15.48], [-2.62, 5.73, 17.43], [-1.42, 7.37, 17.75], [-4.35, 4.35, 7.51], [0.0, 2.9, 7.26], [-2.9, 8.69, 9.31], [-4.34, 4.35, 9.42], [-4.35, 4.35, 11.45], [0.0, 0.0, 11.45], [-5.62, 3.02, 13.42], [-4.11, 4.35, 13.45], [-4.24, 4.22, 15.47], [-5.73, 2.89, 15.5], [-5.68, 3.1, 17.54], [-4.07, 4.33, 17.37], [1.45, 4.35, 7.51], [0.0, 5.8, 7.26], [0.0, 2.9, 9.31], [1.45, 4.35, 9.42], [1.45, 4.35, 11.45], [-0.0, 2.9, 11.45], [0.2, 2.79, 13.44], [1.61, 4.34, 13.44], [1.44, 4.35, 15.38], [0.13, 2.86, 15.47], [0.05, 2.72, 17.45], [1.59, 4.3, 17.43], [-1.45, 1.45, 7.51], [-2.89, 2.9, 7.26], [0.0, 5.79, 9.31], [-1.45, 1.45, 9.42], [-1.45, 1.45, 11.45], [-0.0, 5.8, 11.45], [0.07, 5.77, 13.46], [-1.33, 1.41, 13.53], [-1.36, 1.53, 15.67], [0.09, 5.82, 15.55], [-0.15, 5.88, 17.5], [-1.55, 1.43, 17.7], [-1.16, 5.89, 31.14], [-1.76, 8.0, 30.16], [0.89, 6.67, 30.16], [1.74, 4.44, 29.6], [-0.44, 7.33, 28.43], [-2.64, 6.62, 27.67], [0.31, 5.15, 27.68], [1.01, 2.99, 26.85], [-1.16, 5.89, 25.93], [-1.89, 8.06, 25.09], [1.01, 6.61, 25.09], [1.73, 4.44, 24.25], [-0.44, 7.34, 23.33], [-2.6, 6.61, 22.5], [0.29, 5.18, 22.52], [0.97, 3.03, 21.73], [-1.09, 5.91, 20.73], [-1.89, 7.94, 19.82], [1.12, 6.64, 19.84], [1.69, 4.36, 19.13], [-2.61, 2.99, 31.14], [-3.21, 5.1, 30.16], [-0.56, 3.77, 30.16], [0.29, 1.54, 29.6], [-1.89, 4.44, 28.43], [-4.09, 3.73, 27.67], [-1.14, 2.25, 27.68], [2.46, 5.89, 26.85], [-2.61, 2.99, 25.93], [-3.34, 5.16, 25.09], [-0.44, 3.71, 25.09], [0.28, 1.54, 24.25], [-1.89, 4.43, 23.32], [-4.05, 3.71, 22.5], [-1.18, 2.26, 22.5], [2.47, 5.87, 21.64], [-2.64, 2.96, 20.64], [-3.3, 5.21, 20.17], [-0.5, 3.77, 19.91], [0.41, 1.57, 19.51]], "relaxed_positions_A": [[-1.45, 4.35, 7.51], [-2.89, 5.8, 7.26], [-2.9, 2.9, 9.31], [-1.45, 4.35, 9.42], [-1.45, 4.35, 11.45], [-2.9, 2.9, 11.45], [-2.85, 2.82, 13.46], [-1.45, 4.26, 13.53], [-1.54, 4.28, 15.65], [-2.93, 2.9, 15.62], [-2.94, 2.99, 18.11], [-1.38, 4.23, 17.83], [-1.45, 7.25, 7.51], [-5.79, 2.9, 7.26], [-2.9, 5.79, 9.31], [-1.45, 7.24, 9.42], [-1.45, 7.25, 11.45], [-2.9, 5.8, 11.45], [-2.72, 5.84, 13.41], [-1.49, 7.36, 13.55], [-1.39, 7.29, 15.7], [-2.87, 5.81, 15.49], [-2.69, 5.75, 17.47], [-1.57, 7.38, 17.8], [-4.35, 4.35, 7.51], [0.0, 2.9, 7.26], [-2.9, 8.69, 9.31], [-4.34, 4.35, 9.42], [-4.35, 4.35, 11.45], [0.0, 0.0, 11.45], [-5.81, 3.11, 13.44], [-4.24, 4.36, 13.46], [-4.37, 4.39, 15.51], [-5.82, 2.91, 15.51], [-5.85, 3.14, 17.54], [-4.23, 4.38, 17.41], [1.45, 4.35, 7.51], [0.0, 5.8, 7.26], [0.0, 2.9, 9.31], [1.45, 4.35, 9.42], [1.45, 4.35, 11.45], [0.0, 2.9, 11.45], [0.01, 2.72, 13.43], [1.44, 4.35, 13.44], [1.49, 4.29, 15.35], [-0.03, 2.92, 15.46], [-0.12, 2.67, 17.43], [1.44, 4.33, 17.44], [-1.45, 1.45, 7.51], [-2.89, 2.9, 7.26], [0.0, 5.79, 9.31], [-1.45, 1.45, 9.42], [-1.45, 1.45, 11.45], [0.0, 5.8, 11.45], [-0.23, 5.8, 13.43], [-1.54, 1.4, 13.54], [-1.49, 1.49, 15.68], [-0.01, 5.78, 15.51], [-0.28, 5.83, 17.43], [-1.74, 1.4, 17.72], [-1.33, 5.89, 31.17], [-1.93, 8.0, 30.19], [0.72, 6.67, 30.2], [1.57, 4.44, 29.64], [-0.6, 7.33, 28.47], [-2.81, 6.62, 27.71], [0.15, 5.15, 27.71], [0.85, 2.99, 26.89], [-1.33, 5.88, 25.96], [-2.05, 8.06, 25.12], [0.85, 6.61, 25.12], [1.57, 4.43, 24.28], [-0.6, 7.34, 23.35], [-2.76, 6.62, 22.5], [0.12, 5.17, 22.49], [0.84, 3.01, 21.75], [-1.29, 5.9, 20.73], [-2.03, 7.98, 19.81], [0.93, 6.63, 19.85], [1.54, 4.38, 19.13], [-2.78, 2.99, 31.17], [-3.37, 5.1, 30.19], [-0.72, 3.77, 30.2], [0.12, 1.54, 29.64], [-2.05, 4.43, 28.47], [-4.25, 3.72, 27.71], [-1.3, 2.25, 27.71], [2.3, 5.88, 26.89], [-2.78, 2.99, 25.96], [-3.5, 5.16, 25.12], [-0.6, 3.71, 25.12], [0.12, 1.54, 24.28], [-2.04, 4.43, 23.36], [-4.22, 3.7, 22.51], [-1.35, 2.26, 22.51], [2.28, 5.88, 21.69], [-2.79, 2.97, 20.67], [-3.5, 5.18, 20.11], [-0.66, 3.76, 19.88], [0.2, 1.55, 19.55]], "largest_force_eV_per_A": 0.059}, "run_times": ["structure search with the learned potential PET-MAD and D3 (100 atoms): 207 s on 16 vCPUs (AMD EPYC).", "r²SCAN+rVV10 relaxation of a slab in our DFT code, 5 runs (40 to 100 atoms): 40 to 840 s each on 16 vCPUs (AMD EPYC).", "r²SCAN+rVV10 single point of a slab in our DFT code, 3 runs (40 to 100 atoms): 29 to 158 s each on 16 vCPUs (AMD EPYC)."]}